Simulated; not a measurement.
{"formula": "YFe2Ge2", "space_group": "I4/mmm", "property": "surface energy and work function", "of": {"face": "(1 0 3)", "termination": "Fe, with Ge at 0.25 Å beneath it as cut"}, "method": {"name": "r²SCAN on a slab", "program": "dft", "known_error": "In our r²SCAN tests on four faces of Fe and Ni, work functions were 0.25 to 1.0 eV too low, and Fe's mean surface energy matched measurement; other magnets' are untested."}, "notes": ["The slab was started in the crystal's magnetic order, and no other was tried at the face.", "The surface stress is rough: in our test on one face of a metal, it went from 0.8 to 1.9 N/m with the mesh and the thickness.", "The moments are sizes, for each element's outermost atoms, however deep those lie. Each is within a sphere whose radius is about 0.4 of its atom's shortest bond, so a change in that bond at the face changes the value by that alone.", "The slab is bare and stoichiometric. A learned potential (PET-OMat) chose its cut and starting positions, from which r²SCAN relaxed it. A reconstruction may have been missed, and no other thickness was tried.", "The remaining notes are on the crystal's structure and ground state.", "r²SCAN can give a metal moments that are too large, or that the real one lacks, and can choose the wrong order."], "structure": {"cell": {"a": 3.919, "c": 10.878}, "sites": [["Y", "2a", 0, 0, 0], ["Fe", "4d", 0, 0.5, 0.25], ["Ge", "4e", 0, 0, 0.3857]], "relaxed_in": "r²SCAN", "starting_structure": "a calculated one from the Materials Project", "slab": {"atoms": 25, "thickness_A": 13.3, "surface_cell": {"a": 3.92, "b": 8.24, "gamma": 103.7}}}, "values": {"surface_energy_J_per_m2": 1.24, "work_function_eV": 4.03, "tensile_surface_stress_averaged_over_directions_N_per_m": 0.7, "outer_atoms_move_out_from_slab_middle_A": {"Fe": -0.46}, "moment_within_spheres_of_topmost_atoms_μB": {"Fe": 2.73}, "their_moment_within_spheres_in_the_crystal_μB": {"Fe": 2.77}}, "ground_state": {"method": "r²SCAN", "program": "dft", "energy_above_hull_meV_per_atom": 0, "magnetic_order": "ferromagnetic"}, "notes_on_the_results": {"notes": ["The cut breaks 19.1 Y–Fe (3.35 Å), 12.7 Y–Ge (3.04 Å), 6.4 Fe–Fe (2.77 Å), 6.4 Fe–Ge (2.45 Å) and 3.2 Ge–Ge (2.49 Å) bonds per nm², for the two new faces together."]}, "run_times": {"this_property": ["The learned potential PET-OMat, first guess at the structure, which DFT may not use (5 atoms): 9 s on 4 vCPUs (AMD EPYC).", "The learned potential PET-OMat, screening and relaxations of candidate slabs, 3 runs (at most 96 atoms): from 27 s (1 face) to 2.2 min (12 faces) on 16 vCPUs (AMD EPYC), summing to 3.2 min.", "r²SCAN relaxation in a fixed cell, 5 runs (spin-polarised, cell with vacuum): from 38 s (15 atoms, 100 k-points, 5 steps) to 2.7 min (25 atoms, 50 k-points, 6 steps) on 16 vCPUs (AMD EPYC), summing to 8.3 min.", "r²SCAN single point, 8 runs (spin-polarised): from 31 s (5 atoms, 3,528 k-points) to 2.2 min (25 atoms, 98 k-points, cell with vacuum) on 16 vCPUs (AMD EPYC), summing to 10 min.", "r²SCAN single point, 2 runs (5 atoms, spin-polarised): 63 s (2,352 k-points) and 2.5 min (2,450 k-points) on 4 vCPUs (AMD EPYC).", "Together these used 6.1 vCPU-hours.", "These runs were for 5 cuts of its faces together."]}}